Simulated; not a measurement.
{"formula": "Pb2O3", "space_group": "P2_1/c", "property": "spin–orbit splittings at the band edges", "method": {"name": "r²SCAN with spin–orbit coupling", "program": "dft", "known_error": "In our tests on 11 semiconductors with no atom heavier than tellurium, r²SCAN's split-off energies were typically 5% under the measured ones (in Carrier and Wei, arXiv:cond-mat/0403409), while its gaps are usually too narrow, and its spin splittings have had only one test against measurement (Sakano et al., arXiv:1205.3005)."}, "notes": ["The bands, and so the gap, were made self-consistent with spin–orbit coupling, with no atom moved.", "The crystal has an inversion, which with time reversal keeps every level twofold, so no band's spins are split.", "Coordinates of k are in the reciprocal axes of the conventional cell.", "The remaining notes are on the crystal's structure and ground state.", "The gap in r²SCAN is typically 20 to 30% too narrow, by our tests."], "caution": "The crystal's structure or ground state is in some doubt; see the notes after the results.", "structure": {"cell": {"a": 7.603, "b": 5.672, "c": 7.878, "beta": 113.01}, "sites": [["Pb", "4e", 0.0872, 0.2457, 0.1165], ["Pb", "4e", 0.3876, 0.7421, 0.8498], ["O", "4e", 0.063, 0.0695, 0.3584], ["O", "4e", 0.1906, 0.5899, 0.5511], ["O", "4e", 0.3677, 0.1271, 0.762]], "relaxed_in": "r²SCAN", "starting_structure": "a calculated one from the Materials Project"}, "values": {"r²SCAN_gap_without_the_coupling_eV": 1.41, "r²SCAN_gap_with_the_coupling_eV": 1.39, "valence_top_at": "near k = (0, 0.2, 0)", "conduction_bottom_at": "zone-boundary point k = (0.5, 0, 0)", "valence_spin_splitting_meV": 0, "valence_spin_splitting_coefficient_α_eV_Å": 0, "conduction_spin_splitting_meV": 0, "conduction_spin_splitting_coefficient_α_eV_Å": 0}, "ground_state": {"method": "r²SCAN", "program": "dft", "energy_above_hull_meV_per_atom": 9, "magnetic_order": "none"}, "notes_on_the_results": {"notes": ["Without the coupling, neither edge is a threefold level that lies clear of the other bands, so no split-off energy is given.", "The remaining notes are on the crystal's structure and ground state.", "Learned potentials relaxed some other structures of this formula and put them higher, and DFT didn't calculate them, so one may still be lower."]}, "run_times": {"this_property": ["r²SCAN+SOC single point with band energies (20 atoms, 36 k-points, with a search for the band edges): 18 min on 16 vCPUs (AMD EPYC)."]}}